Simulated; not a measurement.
{"formula": "YVF6", "space_group": "Fm-3m", "property": "infrared spectrum", "method": {"name": "r²SCAN+U (U = 1 eV on V), from the harmonic vibrations at Γ and the Born charges, with those charges from Berry phases, and with the electronic permittivity in HSE06", "program": "dft", "known_error": "In our tests of r²SCAN on 200 measured infrared and Raman lines of 41 crystals, half of the frequencies were within 1.6% and nine in ten within 7%, soft ones worst, but no intensity was compared with a measurement; none of those tests was on a magnet."}, "notes": ["In our tests HSE06's electronic permittivity was 5% below the measured one in MnO, and 7 to 25% below PBEsol+U's in four oxides.", "By symmetry, the optical modes are A1g + Eg + T2g, seen in Raman spectra alone; 3T1u, seen in infrared spectra alone; and T1g + T2u, seen in neither.", "Only a few kinds of bond are examined in naming a mode's motion, so it may also stretch others.", "The magnetic order has less symmetry than the atoms, and the modes are averaged over its domains, so any splitting that it causes is left out.", "The lines are at their harmonic, transverse frequencies, and a negative one is imaginary. Stability away from Γ wasn't calculated. Intensities are areas, averaged over directions and for a mole of the formula as it's written. A relative one has the largest as 100, and is null where symmetry forbids the line. Only the main shares of the kinetic energy are given.", "The remaining notes are on the crystal's structure and ground state.", "In our tests on five chlorides and bromides, the gap in r²SCAN with a U was up to 1.5 eV too narrow. We have tested no fluoride, whose gap may be several eV too narrow.", "r²SCAN+U can choose the wrong magnetic order, or give one to a crystal that really has none."], "caution": "Some of these results are doubtful; see the notes after them.", "values": {"infrared_active_lines": 3, "strongest_line_cm-1": 495, "its_intensity_km_per_mol": 2760, "total_intensity_km_per_mol": 3399, "highest_polar_longitudinal_frequency_cm-1": 655, "lines": [{"frequency_cm-1": -21, "symmetry": "T1g", "relative_intensity": null, "raman_active": false, "kinetic_energy": "F 100%"}, {"frequency_cm-1": 155, "symmetry": "T2u", "relative_intensity": null, "raman_active": false, "kinetic_energy": "F 100%"}, {"frequency_cm-1": 192, "symmetry": "T1u", "relative_intensity": 22, "raman_active": false, "kinetic_energy": "F 62%, Y 37%"}, {"frequency_cm-1": 234, "symmetry": "T2g", "relative_intensity": null, "raman_active": true, "kinetic_energy": "F 100%"}, {"frequency_cm-1": 337, "symmetry": "T1u", "relative_intensity": 0, "raman_active": false, "kinetic_energy": "V 51%, Y 27%, F 22%"}, {"frequency_cm-1": 399, "symmetry": "Eg", "relative_intensity": null, "raman_active": true, "kinetic_energy": "F 100%", "motion": "stretches V–F"}, {"frequency_cm-1": 495, "symmetry": "T1u", "relative_intensity": 100, "raman_active": false, "kinetic_energy": "F 71%, V 28%", "motion": "stretches V–F"}, {"frequency_cm-1": 638, "symmetry": "A1g", "relative_intensity": null, "raman_active": true, "kinetic_energy": "F 100%", "motion": "stretches V–F"}]}, "structure": {"cell": {"a": 8.222}, "sites": [["Y", "4a", 0, 0, 0], ["V", "4b", 0.5, 0.5, 0.5], ["F", "24e", 0.2641, 0, 0]], "relaxed_in": "r²SCAN+U (U = 1 eV on V)", "starting_structure": "a calculated one from the Open Quantum Materials Database"}, "ground_state": {"method": "r²SCAN+U", "program": "dft", "energy_above_hull_meV_per_atom": 53, "magnetic_order": "ferromagnetic", "kind_of_order_is_decided_in_this_method": false}, "notes_on_the_results": {"notes": ["The Born charges, as means over directions and each element's atoms, are 3.94 for Y, 3.53 for V and −1.24 for F. A line's dipole needn't follow from the mean Born charges, since their principal values run from −2.51 to −0.61 for F. A flat surface's strongest phonon polariton, at which the permittivity is −1, lies at 604 cm⁻¹.", "The lowest vibration at Γ, at 21i cm⁻¹, is too near zero to tell whether the crystal would distort.", "The remaining notes are on the crystal's structure and ground state.", "The magnetic order is undecided, since the lowest states are too close to rank with confidence.", "The gap depends on the order: in r²SCAN+U and on the same k-points, another state, with opposed spins and no net moment, has a gap that is 0.12 eV wider."]}, "run_times": {"this_property": ["r²SCAN+U finite-difference Γ-point phonons with their ground state (8 atoms, 5×5×5 k-mesh, spin-polarised): 51 s on 16 vCPUs (AMD EPYC).", "r²SCAN+U single point with Berry-phase polarisation, 7 runs (8 atoms, 5×5×5 k-mesh, spin-polarised): 8 to 81 s each on 4 vCPUs, summing to 4.9 min.", "HSE06 single point (8 atoms, 3×3×3 k-mesh, spin-polarised): 17 s on 16 vCPUs (AMD EPYC).", "HSE06 DFPT permittivity and Born charges with their ground state (8 atoms, 3×3×3 k-mesh, further k-points of its own for the field's response, spin-polarised): 72 s on 16 vCPUs (AMD EPYC).", "Together these used 57 vCPU-minutes."]}}